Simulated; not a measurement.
{"material": "amorphous Nb₆₁Zr₃₉ oxide", "nominal_atomic_percent": {"Nb": 18.46, "O": 69.74, "Zr": 11.8}, "how_its_cells_were_made": "The learned potential PET-MAD-S 1.6 cooled 6 melts of about 98 atoms (starting temperature 3500 to 4200 K) at 77 to 93 K/ps, with its pressure corrected to DFT's, to 45% of their starting temperature, and then to 300 K in a few ps. VASP, in r²SCAN+rVV10 without spin, then relaxed each glass's atoms and volume at 0 K. Springs kept the hot anions from pairing. So fast a quench leaves more disorder than a real glass has, and the composition may really crystallise or unmix.", "cell": "Number 2 of 6. One cell's values scatter about the glass's.", "atoms_in_the_cell": {"Nb": 18, "O": 67, "Zr": 11}, "structure": {"method": "A learned potential's quench, last relaxed in r²SCAN+rVV10 by our DFT code.", "cubic_cell_side_angstrom": 10.768, "positions_angstrom": {"Nb": [[4.48, 1.09, 5.91], [6.25, 3.74, 1.4], [0.96, 6.31, 6.67], [4.46, 9.24, 3.17], [8.75, 5.97, 10.11], [5.09, 10.21, 0.17], [7.09, 3.98, 5.05], [10.51, 3.34, 3.87], [3.76, 4.02, 7.33], [3.69, 4.64, 0.2], [2.6, 1.49, 9.13], [3.48, 3.03, 3.51], [0.32, 3.23, 0.24], [6.35, 6.22, 7.12], [8.51, 0.5, 10.15], [1.99, 6.25, 3.33], [6.3, 9.16, 6.08], [9.81, 10.49, 2.74]], "O": [[7.0, 5.9, 8.89], [5.43, 10.63, 2.13], [1.88, 2.19, 0.02], [7.86, 7.25, 0.33], [7.89, 10.15, 5.93], [10.6, 2.5, 5.56], [1.94, 4.69, 1.02], [2.53, 8.77, 7.27], [3.93, 3.08, 5.57], [5.96, 4.17, 3.33], [6.99, 10.14, 10.61], [1.29, 8.45, 10.38], [1.83, 10.64, 9.12], [8.89, 4.29, 8.94], [7.81, 4.77, 6.55], [3.97, 1.92, 7.7], [4.59, 8.83, 9.82], [1.41, 2.37, 7.95], [5.07, 5.49, 1.33], [2.4, 5.03, 6.43], [1.63, 6.7, 8.41], [0.7, 0.04, 1.84], [4.57, 1.54, 3.85], [2.6, 9.51, 3.67], [10.1, 5.33, 0.56], [4.31, 0.88, 10.18], [5.39, 3.62, 10.4], [5.75, 8.1, 2.15], [7.43, 7.52, 6.3], [9.56, 10.02, 9.21], [5.22, 8.05, 4.67], [4.06, 3.18, 1.69], [5.4, 8.02, 7.44], [2.91, 0.27, 5.75], [3.26, 3.88, 9.18], [9.88, 8.69, 2.15], [0.66, 4.39, 9.49], [10.05, 7.08, 9.36], [7.4, 6.47, 3.29], [10.45, 5.06, 6.79], [0.09, 8.04, 6.71], [1.61, 7.25, 4.89], [9.02, 1.81, 7.46], [0.55, 5.01, 3.9], [3.22, 6.36, 10.31], [5.48, 10.37, 4.63], [5.7, 3.89, 7.47], [0.33, 10.51, 6.92], [10.02, 2.12, 9.99], [1.19, 7.06, 1.82], [7.65, 4.4, 0.41], [5.46, 10.62, 7.05], [6.69, 2.14, 5.24], [5.72, 5.48, 5.36], [3.52, 9.48, 1.29], [8.69, 3.94, 4.05], [4.38, 5.89, 7.76], [6.84, 2.07, 1.9], [3.41, 5.0, 3.68], [3.53, 7.33, 2.94], [7.28, 1.77, 9.52], [8.96, 1.19, 3.89], [10.7, 10.15, 4.44], [9.0, 0.59, 1.14], [7.82, 9.85, 3.06], [10.41, 2.91, 2.02], [1.74, 2.58, 3.59]], "Zr": [[6.98, 3.62, 9.02], [10.36, 3.25, 7.84], [1.03, 6.3, 10.47], [7.83, 7.98, 2.17], [1.59, 9.11, 1.51], [1.54, 9.43, 5.55], [9.54, 0.62, 5.95], [3.64, 7.67, 8.53], [6.82, 0.83, 3.48], [0.43, 9.09, 8.51], [5.36, 6.28, 3.37]]}}, "density": {"method": "The volume that VASP's r²SCAN+rVV10 gave after the learned potential's quench.", "known_error": "It was 4% from the measured density (root mean square) in 45 oxide glasses and dense films.", "g_per_cm3": 4.98}, "thermal_conductivity": {"method": "Calculated by the harmonic theory of Allen and Feldman, in r²SCAN+rVV10 without spin, by our plane-wave PAW DFT code. That relaxed the cell's atoms again at its volume, to 0.003 eV/Å, and found its force constants by perturbation theory, at 500 eV and Γ. They were interpolated to 4×4×4 wavevectors, with the long-ranged forces of the Born charges. A mode's diffusivity sums its couplings to the others by the heat flux, and we gave that sum's delta function a Gaussian's standard deviation of 1.2 meV, which is four spacings of the lower half of the modes. The modes have Bose–Einstein statistics, and the structure is frozen at every temperature. Anharmonicity, the long free paths of sound waves, any electrons' heat and a film's interfaces are left out.", "known_error": "It usually reads low, and it failed its check on films. For about 55 bulk oxide glasses at room temperature, it gave a median 0.8 of the measured value, and 0.65 to 1.1 for eight in ten. About a quarter of those were measured as diffusivities, which we multiplied by our own heat capacities. For 19 oxide and nitride films the median was 0.8 too, but that range was 0.5 to 1.6, and it predicted the changes between one laboratory's films no better than assuming none. In–Zn and In–Ga–Zn oxides read 0.45 to 0.75, and no oxide of Hf or Zr could be checked. Other temperatures are nearly unchecked, and the cold values can be much lower still, as Si₃N₄'s was at 100 K.", "at_300_k_w_per_m_k": 0.897, "along_x_y_and_z_at_300_k_w_per_m_k": [0.842, 0.957, 0.891], "by_temperature_w_per_m_k": {"100 K": 0.446, "150 K": 0.62, "200 K": 0.744, "250 K": 0.833, "300 K": 0.897, "400 K": 0.979, "500 K": 1.03, "600 K": 1.05}}, "dielectric_response": {"method": "Perturbation theory in r²SCAN+rVV10 by our DFT code, on a shifted 2×2×2 mesh, with the ions' part from the harmonic modes at Γ. One soft mode can dominate that part in a cell.", "known_error": "These weren't themselves checked against measurements. In 356 oxide cells both constants were a median 2% above those of a method in VASP, whose static constant erred by about 25% against measured oxides. That one was 1.6 to 1.8 times too high for five of nine films with much La or Zr, and only 0.4 to 0.6 of the four highest measured constants, those of Nb₂O₅, SrTa₂O₆, LaLuO₃ and a bismuth borate.", "electronic_dielectric_constant": 4.89, "static_dielectric_constant": 24.3, "mean_born_charges_e": {"Nb": 6.21, "O": -2.57, "Zr": 5.49}}, "run_times": ["r²SCAN+rVV10 relaxation, perturbation theory with a field and Allen–Feldman sums in our DFT code (96 atoms): 371 s on 16 vCPUs (AMD EPYC)."]}